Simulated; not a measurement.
{"formula": "Ca8AsP3I4", "space_group": "R-3m", "property": "point defect", "of": {"defect": "Ca vacancy", "site": ["Ca", "6c", 0, 0, 0.2697]}, "method": {"name": "DD-RSH-CAM supercell at one k-point, with the atoms held where r²SCAN+rVV10 left them after a search in PBEsol, and corrected for its size", "program": "VASP 6.6.1, with our DFT code for the band gap and the permittivities, and pydefect 0.10.1 for the correction"}, "notes": ["Charges from +4 to −2 were calculated, in a supercell of 64 atoms whose images lie 12.4 Å apart. There, at one mean-value k-point, away from Γ, VASP relaxed 32 defect structures with PBEsol, and then, with r²SCAN+rVV10, the best at each charge that the defect held. A relaxation stops, often at its first step in the second functional, once it is predicted to gain under 4 meV more in the first or 8 meV in the second, and that gain is counted. One that runs out of steps may have up to 50 meV left. The size correction (after Kumagai and Oba) uses a static permittivity of 9.9 to 11.7 by axis. Of two sites it is on the one that is lowest at a charge of −2, by 0.01 eV in PBEsol. Its other charges were started only there, and on another site its levels may differ.", "VASP then ran DD-RSH-CAM on seven of the defect's structures and on the perfect cell, with the atoms held. Those are the states that were stable in r²SCAN or might become so, and the hybrid hasn't tested any other charge. The valence-band top is the perfect cell's highest level, moved by r²SCAN's step from its k-point to the true top, and the gap of 2.7 eV is DD-RSH-CAM's by our DFT code. These values leave out spin–orbit coupling, which narrows the ground state's gap by 0.06 eV. DD-RSH-CAM's share of exact exchange falls from 100% at short range to 18% at long range, which is the inverse of the crystal's electronic permittivity, and is half way between at 0.4 Å.", "At a charge of 0 or above, the vacancy's holes can bond the anions around it in many ways. So further starting structures brought those anions together, or moved one towards the empty site. The most promising new structures, if any, were also relaxed in r²SCAN+rVV10, and count where it finds them clearly lower. A still lower one isn't ruled out.", "Only the nearest neighbours are listed, so longer bonds may be left out.", "The remaining notes are on the crystal's structure and ground state.", "The gap in r²SCAN+rVV10 is typically 20 to 30% too narrow, by our tests."], "caution": "Some of these results are doubtful; see the notes after them.", "values": {"host_band_gap_eV": 2.75, "stable_charges": null, "transition_levels": [{"charges": "+3/+2", "above_valence_band_eV": null, "below_conduction_band_eV": null}, {"charges": "+2/-2", "above_valence_band_eV": null, "below_conduction_band_eV": null}]}, "structure": {"cell": {"a": 8.6, "c": 22.118}, "sites": [["Ca", "6c", 0, 0, 0.2697], ["Ca", "18h", 0.1648, 0.8352, 0.6026], ["As", "3a", 0, 0, 0], ["P", "9e", 0.5, 0, 0], ["I", "3b", 0, 0, 0.5], ["I", "9d", 0.5, 0, 0.5]], "relaxed_in": "r²SCAN+rVV10", "starting_structure": "a calculated one from the Alexandria database"}, "ground_state": {"method": "r²SCAN+rVV10", "program": "our DFT code", "energy_above_hull_meV_per_atom": 1, "magnetic_order": "none"}, "notes_on_the_results": {"notes": ["As the Fermi level rises through the gap, the defect's charge seems to go from +3 to +2, then −2. (+3/+2) isn't settled, and came out 0.57 eV above the valence-band top and 2.18 eV below the conduction-band bottom. (+2/−2) isn't settled: at a charge of 0, a further hole may well be held like the one before it, but this method can't show by how much. The charge of +2 may not be stable at all, since the state at a charge of 0 may lie lower.", "Counting from the valence-band top, the study from r²SCAN+rVV10's energies, in HSE06's gap of 2.3 eV, has (+3/+2) at 0.31 eV; (+2/−1) unsettled at 0.73 eV; (−1/−2) at 1.10 eV. That puts (+3/+2) 1.96 eV and (−1/−2) 1.17 eV below HSE06's conduction-band bottom. That study's energy at a charge of −1 isn't plain r²SCAN's, whose self-interaction tends to spread a carrier. The trapped hole's energy is taken from its orbital, as calculated in the same structure without that carrier. Not all of that study's levels are settled.", "At a charge of −2, its 3 nearest P (at first 2.85 Å away) move about 0.15 Å outwards, and its 3 nearest I (at first 3.37 Å away) move by under 0.05 Å on average. At a charge of +2, one P atom nearby moves 2.5 Å, into the empty site, and then has 2 P at 2.28 Å. At a charge of +3, with one unpaired electron and 57% of the atoms' spin on one P, one P atom nearby moves 2.6 Å, into the empty site, and then has 2 P at 2.19 Å.", "With self-interaction taken out, the study in r²SCAN traps a hole 1.10 eV from the valence-band top, at a charge of −1. Methods can differ by half an eV or more on such a carrier, even on one structure.", "These further numbers aren't settled. By DD-RSH-CAM's own states, at +4, +3, +2, +1, −1 and −2, (+2/−2) lies 1.16 eV above the valence-band top."], "on_the_method": {"known_error": "This sort of defect wasn't checked systematically, but donors' levels deeper than 0.1 eV were 0.4 eV from measured ones on average, and anion vacancies' 0.2 eV."}}, "run_times": {"this_property": ["Our DFT code, r²SCAN DFPT permittivity and Born charges with their ground state (16 atoms, 50 k-points, further k-points of its own for the field's response): 37 s on 16 vCPUs (Intel Xeon).", "Our DFT code, RPA@r²SCAN dielectric matrix at one q-point with its ground state (16 atoms, 1 k-point, 1,970 empty bands, 150 eV screening cutoff): 48 s on 16 vCPUs (Intel Xeon).", "Our DFT code, DD-RSH-CAM single point (16 atoms, 25 k-points): 58 s on 16 vCPUs (Intel Xeon).", "Our DFT code, r²SCAN single point, 2 runs (16 atoms): 11 s (25 k-points) and 24 s (108 k-points) on 4 vCPUs (Intel Xeon).", "Our DFT code, r²SCAN single point with band energies (16 atoms, 25 k-points, bands at 35 k-points): 10 s on 16 vCPUs (Intel Xeon).", "Our DFT code, r²SCAN single point with band energies, 2 runs (16 atoms): 10 s (25 k-points, bands at 3 k-points) and 22 s (50 k-points, bands at 4 k-points) on 4 vCPUs (Intel Xeon).", "Our DFT code, HSE06 single point (16 atoms, 25 k-points): 54 s on 16 vCPUs (Intel Xeon).", "Our DFT code, r²SCAN DFPT Γ-point phonons, permittivity and Born charges with their ground state (16 atoms, 50 k-points, further k-points of its own for the field's response): 1.8 min on 16 vCPUs (Intel Xeon).", "pydefect, finite-size charge corrections, 44 runs: 2 to 4 s each on 4 vCPUs, summing to 1.7 min.", "Its runs, timed or not, include those on the perfect crystal, and the semilocal search for the defect's structures."]}}